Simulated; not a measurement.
{"formula": "LiAgHfTe3", "space_group": "P2_1/m", "property": "electric field gradients and quadrupole couplings", "method": {"name": "r²SCAN+rVV10", "program": "dft", "known_error": "In our tests on 74 crystals, 83 quadrupole couplings of various elements lay typically 10% from the measured ones, and within 25% four times in five, though small ones can be far off."}, "notes": ["The gradients are for atoms at rest. Vzz is the tensor's principal value of largest size. A coupling is the size of eQVzz/h, for the isotope's tabulated quadrupole moment Q (Stone, IAEA, INDC(NDS)-0833, 2021). A site's number counts its element's sites in the structure's order.", "Spin–orbit coupling is left out, which can move the gradients at and beside Hf and Te. In our tests it moved some heavy elements' by next to nothing, and Bi's in Bi₂Se₃ by over half.", "The remaining notes are on the crystal's structure and ground state.", "r²SCAN+rVV10 puts Cu's and Ag's filled d levels too high, so such a compound's gap is typically 0.6 to 1.1 eV too narrow, and can close.", "With spin–orbit coupling a gap in r²SCAN+rVV10 is usually too narrow, so it needn't be nearer the real one than the gap without."], "caution": "Some of these results are doubtful; see the notes after them.", "structure": {"cell": {"a": 8.169, "b": 4.087, "c": 9.898, "beta": 104}, "sites": [["Li", "2e", 0.1675, 0.25, 0.1756], ["Ag", "2e", 0.4202, 0.25, 0.9065], ["Hf", "2e", 0.8084, 0.25, 0.3246], ["Te", "2e", 0.4182, 0.25, 0.6328], ["Te", "2e", 0.7882, 0.25, 0.0304], ["Te", "2e", 0.9231, 0.25, 0.6379]], "relaxed_in": "r²SCAN+rVV10", "starting_structure": "a calculated one from the Alexandria database"}, "values": {"sites": {"Li": {"Vzz_1e21_V_per_m2": 0.097, "asymmetry": 0.11, "Vzz_axis": "towards a neighbouring Te", "isotope": "7Li", "quadrupole_coupling_size_MHz": 0.094, "highest_NQR_line_MHz": 0.047}, "Ag": {"Vzz_1e21_V_per_m2": -2.82, "asymmetry": 0.55}, "Hf": {"Vzz_1e21_V_per_m2": -8.41, "asymmetry": 0.95, "isotope": "177Hf", "quadrupole_coupling_size_MHz": 685, "highest_NQR_line_MHz": 132}, "Te1": {"Vzz_1e21_V_per_m2": 18.0, "asymmetry": 0.31}, "Te2": {"Vzz_1e21_V_per_m2": 20.4, "asymmetry": 0.03}, "Te3": {"Vzz_1e21_V_per_m2": -5.82, "asymmetry": 0.56}}}, "ground_state": {"method": "r²SCAN+rVV10", "program": "dft", "energy_above_hull_meV_per_atom": 39, "magnetic_order": "none"}, "notes_on_the_results": {"notes": ["Where the asymmetry is near 1, Vzz's sign and axis say little."]}, "run_times": {"this_property": ["r²SCAN+rVV10 single point with electric field gradients (12 atoms, 120 k-points): 21 s on 16 vCPUs (Intel Xeon)."]}}